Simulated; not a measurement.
{"formula": "ErCrO3", "space_group": "Pnma", "property": "magnetic ground state among collinear orders", "method": {"name": "r²SCAN+U (U = 1 eV on Cr)", "program": "our DFT code", "known_error": "On oxides and halides with a U in our tests, it told rightly whether a magnet has a net moment or is an antiferromagnet in 158 of 184, missed measured ordered moments by 0.3 μB on average, and gave an order to 10 of 11 that really have none. Its competing phases and elements may have used one too. Put on one zero, their energies agreed within 0.13 meV per atom in nine of ten, but about one magnetic run in fifty ended in another state."}, "notes": ["The moments are spins alone, and a site's is that within a sphere whose radius is about 0.4 of its atom's shortest bond.", "Er is calculated as trivalent, with its 4f electrons held in the core, so their moment and levels are left out. Its PAW file is pslibrary's, regenerated with an added f projector that was set by agreement with VASP.", "In our tests on oxides, the gap in r²SCAN with a U missed measured ones by 0.5 eV on average, and was about as often too wide as too narrow."], "caution": "Some of these results are doubtful; see the notes after them.", "structure": {"cell": {"a": 5.515, "b": 7.496, "c": 5.191}, "sites": [["Er", "4c", 0.0709, 0.25, 0.4799], ["Cr", "4a", 0, 0, 0], ["O", "4c", 0.4602, 0.25, 0.6134], ["O", "8d", 0.1964, 0.5574, 0.6908]], "relaxed_in": "r²SCAN+U (U = 1 eV on Cr)", "starting_structure": "a measured one from the Crystallography Open Database"}, "values": {"magnetic_order_without_4f_moments": "antiferromagnetic", "kind_of_order_is_decided_in_this_method": true, "net_moment_without_4f_moments_μB_per_formula_unit": 0.0, "site_moments_without_4f_moments_μB": {"Cr": [2.37, -2.37]}, "list_of_orders": [{"order": "the ground state's order (spins opposed in all of the Cr–Cr pairs at 3.75 Å, all at 3.79 Å and none at 5.19 Å)", "energy_meV_per_magnetic_atom": -21}, {"order": "spins opposed in half of the Cr–Cr pairs at 3.75 Å, all at 3.79 Å and none at 5.19 Å", "energy_meV_per_magnetic_atom": -18.3}, {"order": "spins opposed in none of the Cr–Cr pairs at 3.75 Å, all at 3.79 Å and none at 5.19 Å", "energy_meV_per_magnetic_atom": -16.7}, {"order": "spins opposed in all of the Cr–Cr pairs at 3.75 Å, half at 3.79 Å and all at 5.19 Å", "energy_meV_per_magnetic_atom": -13.0}, {"order": "parallel spins", "energy_meV_per_magnetic_atom": 0}]}, "measured": ["The measured magnetic order of its Cr atoms is antiferromagnetic, at 5 K, by magnetisation, on a powder (Tiwari et al., arXiv:1405.5636, 2014).", "A real order can be non-collinear, or repeat over a longer distance than any of the few arrangements that are calculated."], "ground_state": {"method": "r²SCAN+U", "program": "our DFT code", "energy_above_hull_meV_per_atom": 0}, "notes_on_the_results": {"notes": ["By their coarse meshes of k-points, the list's energies can be several meV off.", "Learned potentials relaxed some other structures of this formula and put them higher, and DFT didn't calculate them, so one may still be lower.", "Spins are opposed in all of the Cr–Cr pairs at 3.75 Å and in all at 3.79 Å. The spins form alternating (110) layers, 2.2 Å apart. The pairs that O bridges at over 140° are Cr–O–Cr at 3.75 Å (143°) and 3.79 Å (145°), all opposed.", "This is the lowest state found from 18 collinear starts. The list's distances and energies, per Cr, are from rougher runs with fewer k-points, on the structure relaxed from parallel spins. With the two compared states relaxed and with the full k-points, this state lies 22 meV per Cr below parallel spins. The list leaves out further states, from −12.8 up."]}}